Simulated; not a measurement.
{"step": "the O vacancy + H₂ → 2 H on its cations", "site": "a vacancy of O", "place": "4.9 Å into the amorphous InGa₃Zn₂O₈ from interface 1, amorphous InGa₃Zn₂O₈ under amorphous Al₂O₃", "stack": "amorphous Al₂O₃ on amorphous InGa₃Zn₂O₈", "series": ["the reactions of one O vacancy (at O75, a vacancy of O) in a stack of amorphous Al₂O₃ on amorphous InGa₃Zn₂O₈, by the reagent", "the step the O vacancy + H₂ → 2 H on its cations, at the O vacancy of amorphous InGa₃Zn₂O₈ in a stack of amorphous Al₂O₃ on amorphous InGa₃Zn₂O₈, by its depth at interface 1, amorphous InGa₃Zn₂O₈ under amorphous Al₂O₃", "the O vacancy + H₂ → 2 H on its cations, at the vacancy that O75 leaves in a stack of amorphous Al₂O₃ on amorphous InGa₃Zn₂O₈, and in stacks made from the same glass, by the channel's share of In among In and Ga"], "model": "The clean cell has 270 atoms and is 11.0 × 11.0 Å in the plane. It repeats 14 Å of amorphous InGa₃Zn₂O₈ and 11 Å of amorphous Al₂O₃, with no vacuum. The periodic stack has 14 Å of amorphous InGa₃Zn₂O₈ and 11 Å of amorphous Al₂O₃, with two abrupt interfaces and no hydrogen. Both glasses were melted and quenched together, with walls to keep their cations from mixing, on the learned potential NEP89, and then annealed on the learned potential PET-MAD, while a restraint kept the layers from polarising along the normal. This one was chosen from 8 that r²SCAN relaxed, by their energies, gaps, built-in fields and odd coordinations. It was quenched as InGaZnO₄, and Ga then replaced half of the In, evenly in depth and on the sites with fewer neighbours. r²SCAN aged it by keeping whichever of 1022 local disturbances lowered it, and relaxed its atoms and its period at a fixed area. The glass rearranged on that replacement, with atoms moving by up to 2.2 Å, so a site may have other neighbours than in the InGaZnO₄ stack. It is one model of many possible local structures.", "method": "Plane-wave PAW DFT in our DFT code, with waves that fade out about a cutoff of 510 eV and end at 561, the one k-point (¼, ¼, ¼) and 0.01 eV of Gaussian smearing. A model of springs sketched routes for this step, with its possible partners and the sides from which they meet. A learned potential followed those, and proposed 2 routes. The meta-GGA r²SCAN took a single point at each one's top, and relaxed the ends of each, with all atoms free in a fixed lattice. It ran a climbing-image nudged elastic band of five inner images on 1 of them. The screened hybrid HSE06 then relaxed that route's ends and band again. The values in the double range-separated hybrid HISS are single points on HSE06's structures. The values in r²SCAN+rVV10 and the GGA RPBE are single points on r²SCAN's structures. The periodic images of each stage's fitted dipole are removed by this study's own model of layered dielectrics. Every functional's start, top and end were solved with a search for lower electronic states. This is one step at one site of one model, and another mechanism can be lower. The energies have no vibrations, tunnelling or temperature.", "known_errors": "Against 10 measured activation energies of H₂'s reaction with dangling bonds and of the H's loss, with zero-point terms, HSE06 was 0.35 eV off on average (16% of their size). That missed our marks, but beat predicting no change between like cases. The others' mean misses were: HISS 0.36 eV (17%), r²SCAN 0.39 eV (18%). At the Si and Ge of a channel, its barriers counted from H₂ in the gas were on average 0.33 eV too low (21%), and its energies to free an H atom 0.48 eV too high (18%). Some of the measured barriers count from H₂ dissolved in the oxide, which could move that first error by 0.1 eV (6%) either way. Those are all in Si, SiGe, SiC or SiO₂, and no other material's, passivant's or step's energy was checked. In 162 cases drawn at random, a wider search from another seed found a top over 0.1 eV lower in r²SCAN for 11, by up to 1.05 eV (65% of its barrier). In 124 cases, VASP's r²SCAN barrier on the same structures differed by 0.01 eV on average (0.9%). A site alone was relaxed once from the clean stack's structure, with no search for lower forms. ", "notes": ["The two paths differ in whether In33–O224 and Zn56–H271 change, so some of the functionals' spread may come from that."], "conventions": "The reaction energy is the end's less the start's. Each is this route's own local minimum, with the reactants or the products side by side, and their lowest form can lie well under it. Atoms keep their numbers in the clean stack, but for added ones and the site's own H, which follow those, and z runs across the layers. Each near atom is given in one periodic image, so a bond may cross the cell's edge. An IAO charge is an atom's charge in our DFT code's intrinsic atomic orbitals.", "bonds_in_HSE06": {"broken": ["Ga6–O258", "Ga24–O110", "Ga29–O261", "O82–Al149", "H271–H272"], "formed": ["Ga6–H271", "In36–O261", "In36–H272", "Zn60–O81", "O82–Al176"]}, "barrier_eV": {"HSE06": 0.89, "HISS": 0.82, "r²SCAN": 0.81, "r²SCAN+rVV10": 0.82, "RPBE": 1.0}, "reverse_barrier_eV": {"HSE06": 1.11, "HISS": 1.28, "r²SCAN": 1.05, "r²SCAN+rVV10": 1.05, "RPBE": 1.06}, "reaction_energy_eV": {"HSE06": -0.22, "HISS": -0.46, "r²SCAN": -0.24, "r²SCAN+rVV10": -0.23, "RPBE": -0.06}, "eV over the neutral site alone and H₂ in the gas": {"start": {"HSE06": 0.35, "HISS": 0.29, "r²SCAN": 0.29, "r²SCAN+rVV10": 0.19, "RPBE": 0.82}, "top": {"HSE06": 1.24, "HISS": 1.11, "r²SCAN": 1.1, "r²SCAN+rVV10": 1.01, "RPBE": 1.83}, "end": {"HSE06": 0.13, "HISS": -0.17, "r²SCAN": 0.05, "r²SCAN+rVV10": -0.04, "RPBE": 0.76}}, "agreement_of_the_functionals": {"spread_of_the_barrier": "0.19 eV, or 21% of HSE06's barrier", "all_give_the_reaction_energy_one_sign": true}, "paths": {"HSE06": {"distance_along_it_angstrom": [0.0, 1.13, 1.99, 3.36, 4.65, 5.89, 7.14], "uncorrected_energy_eV": [0.0, 0.07, 0.04, 0.17, 0.89, -0.1, -0.22], "lengths_angstrom": {"Ga6–O258": [1.89, 1.89, 1.89, 1.9, 2.05, 2.63, 2.86], "Ga6–H271": [2.84, 2.45, 2.86, 2.47, 1.73, 1.57, 1.62], "Ga24–O110": [2.24, 2.26, 2.28, 2.58, 2.74, 2.77, 2.86], "Ga29–O261": [2.05, 2.07, 2.08, 2.29, 2.59, 2.71, 2.79], "In36–O261": [2.68, 2.63, 2.6, 2.36, 2.2, 2.1, 2.09], "In36–H272": [3.26, 3.11, 3.04, 2.68, 1.99, 1.75, 1.77], "Zn56–H271": [3.96, 3.85, 3.49, 3.15, 2.9, 2.95, 2.07], "Zn60–O81": [2.67, 2.69, 2.67, 2.64, 2.61, 2.5, 2.28], "O82–Al149": [2.11, 2.12, 2.12, 2.14, 2.15, 2.16, 2.6], "O82–Al176": [2.52, 2.5, 2.51, 2.48, 2.47, 2.47, 2.11], "H271–H272": [0.75, 0.75, 0.75, 0.75, 1.06, 2.39, 2.41]}}, "r²SCAN": {"distance_along_it_angstrom": [0.0, 1.03, 1.48, 3.02, 4.31, 5.64, 6.92], "uncorrected_energy_eV": [0.0, 0.07, 0.04, 0.16, 0.81, -0.12, -0.24], "lengths_angstrom": {"Ga6–O258": [1.9, 1.9, 1.9, 1.9, 2.05, 2.67, 2.83], "Ga6–H271": [2.87, 2.95, 2.91, 2.49, 1.72, 1.57, 1.63], "Ga24–O110": [2.26, 2.29, 2.27, 2.55, 2.7, 2.75, 2.86], "Ga29–O261": [2.08, 2.1, 2.09, 2.27, 2.53, 2.71, 2.8], "In33–O224": [2.96, 2.96, 2.97, 2.72, 2.53, 2.56, 2.47], "In36–O261": [2.54, 2.49, 2.53, 2.33, 2.22, 2.11, 2.1], "In36–H272": [3.3, 2.92, 3.12, 2.72, 1.99, 1.75, 1.8], "Zn56–H271": [3.91, 3.8, 3.58, 3.16, 2.91, 2.9, 1.94], "Zn60–O81": [2.62, 2.64, 2.64, 2.6, 2.57, 2.44, 2.26], "O82–Al149": [2.1, 2.11, 2.1, 2.11, 2.12, 2.12, 2.59], "O82–Al176": [2.54, 2.52, 2.53, 2.52, 2.51, 2.51, 2.14], "H271–H272": [0.75, 0.75, 0.75, 0.75, 1.06, 2.41, 2.38]}}}, "hydrogen's_vibrations_in_r²SCAN": {"moving_atoms_with_all_others_held": ["H271", "H272"], "harmonic_modes_per_cm": {"start": [217, 367, 484, 582, 667, 4269], "top": ["648i", 666, 822, 987, 988, 1398], "end": [590, 706, 797, 903, 1532, 1657], "H₂ in the gas": [4437]}, "zero_point_energy_to_add_eV": {"barrier": {"H": -0.107, "D": -0.076}, "top_over_H₂_in_the_gas": {"H": 0.03, "D": 0.02}, "reverse_barrier": {"H": -0.082, "D": -0.058}, "reaction_energy": {"H": -0.025, "D": -0.018}}}, "rates": {"about": "Estimates as (kT/h) exp(−barrier/kT), with any zero-point term above, and with no entropy or tunnelling. They are for atoms that already lie as at that end, so the supply of a reactant isn't in them. A barrier under 0.15 eV has none, nor has a path with no top between its ends, or an end that is held or that lies over a dip. The isotope ratio is from the harmonic partition functions of the modes above. An error of 0.1 eV is a factor of 18 at 125 °C, and of 6 at 400 °C.", "forward at 125 °C": {"log10_per_second": {"HSE06": 3.0, "HISS": 3.9, "r²SCAN": 4.0, "r²SCAN+rVV10": 3.9, "RPBE": 1.6}, "spread_in_decades": 2.4, "rate_over_that_with_D_for_every_moving_H": 4.1}, "forward at 400 °C": {"log10_per_second": {"HSE06": 7.3, "HISS": 7.8, "r²SCAN": 7.9, "r²SCAN+rVV10": 7.8, "RPBE": 6.5}, "spread_in_decades": 1.4, "rate_over_that_with_D_for_every_moving_H": 2.7}, "reverse at 125 °C": {"log10_per_second": {"HSE06": -0.1, "HISS": -2.2, "r²SCAN": 0.7, "r²SCAN+rVV10": 0.7, "RPBE": 0.5}, "spread_in_decades": 2.9, "rate_over_that_with_D_for_every_moving_H": 2.2}, "reverse at 400 °C": {"log10_per_second": {"HSE06": 5.5, "HISS": 4.2, "r²SCAN": 5.9, "r²SCAN+rVV10": 5.9, "RPBE": 5.8}, "spread_in_decades": 1.7, "rate_over_that_with_D_for_every_moving_H": 1.7}}, "electrons_in_HSE06": {"gap of amorphous InGa₃Zn₂O₈, eV": 2.86, "start": {"iao_charges": {"H271": -0.01, "H272": 0.02, "Ga6": 1.02, "Zn56": 1.49, "In36": 0.58}, "localised orbitals over the valence edge of amorphous InGa₃Zn₂O₈": [{"eV": 1.91, "spin": "both", "filling": 1.0, "largest_shares": {"In36": 0.36, "O206": 0.08, "O245": 0.08, "O242": 0.07}}]}, "top": {"iao_charges": {"H271": -0.14, "H272": -0.01, "Ga6": 0.91, "Zn56": 1.51, "In36": 0.74}, "localised orbitals over the valence edge of amorphous InGa₃Zn₂O₈": [{"eV": 2.12, "spin": "both", "filling": 1.0, "largest_shares": {"H271": 0.19, "In36": 0.19, "H272": 0.17, "O206": 0.06}}]}, "end": {"iao_charges": {"H271": -0.26, "H272": -0.21, "Ga6": 0.84, "Zn56": 1.53, "In36": 1.05}, "localised orbitals over the valence edge of amorphous InGa₃Zn₂O₈": [{"eV": 0.04, "spin": "both", "filling": 1.0, "largest_shares": {"H272": 0.15, "O112": 0.08, "H271": 0.08, "O245": 0.06}}]}}, "ends_in_HSE06": {"start": [{"atom": "H271", "bonds_angstrom": {"H272": 0.749}}, {"atom": "H272", "bonds_angstrom": {"H271": 0.749}}, {"atom": "Ga6", "bonds_angstrom": {"O224": 1.833, "O85": 1.843, "O266": 1.844, "O258": 1.889}, "bond_angles_degrees": [93.6, 97.6, 100.7, 101.0, 119.1, 138.0]}, {"atom": "Zn56", "bonds_angstrom": {"O237": 1.874, "O90": 1.958, "O206": 2.004}, "bond_angles_degrees": [101.3, 113.6, 124.2]}, {"atom": "In36", "bonds_angstrom": {"O245": 2.288, "O206": 2.349, "O242": 2.442}, "bond_angles_degrees": [89.1, 127.1, 135.5]}], "end": [{"atom": "H271", "bonds_angstrom": {"Ga6": 1.616}}, {"atom": "H272", "bonds_angstrom": {"In36": 1.774}}, {"atom": "Ga6", "bonds_angstrom": {"H271": 1.616, "O224": 1.868, "O266": 1.875, "O85": 1.921}, "bond_angles_degrees": [92.0, 100.7, 105.5, 107.4, 112.1, 137.7]}, {"atom": "Zn56", "bonds_angstrom": {"O237": 1.884, "O90": 1.978, "O206": 2.07}, "bond_angles_degrees": [103.9, 105.7, 110.2]}, {"atom": "In36", "bonds_angstrom": {"H272": 1.774, "O261": 2.09, "O206": 2.189, "O242": 2.227, "O245": 2.268, "O70": 2.498}}]}, "near_atoms_in_HSE06_angstrom": {"start": {"H272": [-0.5, -0.12, 1.97], "H271": [-0.99, -0.55, 1.6], "In36": [0.68, -1.2, -0.87], "Ga6": [-2.27, 1.17, -0.26], "Zn56": [1.96, 1.35, -0.23], "O224": [-0.85, 1.92, -1.14], "O206": [2.58, -0.48, 0.31], "O85": [-2.77, -0.5, 0.36], "O245": [-1.08, -2.6, -0.43], "O112": [1.15, 0.68, 2.91], "O70": [1.1, -2.76, 1.37], "Ga13": [-2.72, -1.92, -0.85], "O237": [2.0, 2.0, -1.98], "In33": [0.99, 0.86, -3.31], "In31": [2.09, -1.21, 2.43], "Zn59": [0.8, 2.53, 2.46], "O242": [1.95, -1.04, -2.95], "O266": [-2.53, 2.64, 0.82], "O241": [0.68, 3.62, 0.76], "O243": [-1.06, 0.47, -3.65], "Zn43": [-0.8, -3.53, 1.35], "O258": [-3.57, 1.47, -1.59], "Zn50": [-1.99, 2.04, -2.75], "O90": [2.94, 2.47, 1.05], "O64": [-0.35, -2.61, -3.05], "O261": [1.38, -3.78, -1.17], "In38": [-0.99, 3.96, -0.36], "Ga17": [-1.54, -1.36, -3.65], "O193": [-1.8, -2.78, 2.86], "Ga29": [-0.6, -3.97, -1.69], "O216": [-1.05, -0.15, 4.47], "Al179": [0.78, 0.28, 4.59], "Ga11": [-0.87, -1.96, 4.18], "Ga2": [2.41, 4.18, 0.65], "Zn41": [-4.38, 3.16, -0.54], "O110": [-0.21, 5.21, -2.17], "Al149": [4.1, 0.25, 4.61], "Ga24": [-2.17, 5.08, -3.24], "Zn60": [5.4, -3.13, -1.61], "O81": [-5.0, -5.42, -0.38], "O82": [4.8, 0.48, 6.59], "Al176": [5.24, 0.52, 9.07]}, "top, those over 0.1 Å from the start": {"H272": [0.0, 0.0, 0.0], "H271": [-0.51, 0.61, 0.69], "In36": [0.95, -1.5, -0.89], "Ga6": [-1.91, 1.15, -0.18], "Zn56": [2.17, 1.3, -0.17], "O224": [-0.76, 2.04, -1.39], "O206": [2.67, -0.54, 0.29], "O85": [-2.67, -0.54, 0.36], "O245": [-1.01, -2.71, -0.54], "O237": [2.09, 1.96, -1.91], "In33": [0.88, 0.98, -3.18], "O242": [1.87, -0.98, -2.93], "O266": [-2.46, 2.69, 0.73], "O258": [-3.46, 1.36, -1.51], "Zn50": [-2.13, 2.06, -2.77], "O90": [3.04, 2.47, 1.1], "O261": [1.74, -3.54, -1.19], "In38": [-0.87, 4.0, -0.47], "Ga29": [-0.71, -3.99, -1.88], "Zn41": [-4.25, 3.0, -0.51], "O110": [0.03, 5.34, -2.05], "Ga24": [-2.38, 5.02, -3.32]}, "end, those over 0.1 Å from the start": {"H272": [-0.09, -0.3, -1.24], "H271": [0.07, 0.85, 0.87], "In36": [1.04, -1.64, -0.95], "Ga6": [-1.32, 1.09, 0.08], "Zn56": [1.84, 1.42, -0.03], "O224": [-0.71, 2.07, -1.39], "O206": [2.53, -0.52, 0.19], "O85": [-2.44, -0.43, 0.4], "O245": [-0.93, -2.71, -0.58], "O112": [1.24, 0.64, 2.93], "O70": [1.19, -2.78, 1.27], "Ga13": [-2.54, -1.81, -0.83], "O237": [2.1, 1.85, -1.85], "In33": [0.88, 0.97, -3.18], "O266": [-2.27, 2.56, 0.75], "O241": [0.76, 3.54, 0.72], "Zn43": [-0.74, -3.57, 1.27], "O258": [-3.6, 1.33, -1.63], "Zn50": [-2.15, 1.93, -2.69], "O90": [3.07, 2.49, 1.1], "O64": [-0.37, -2.65, -3.18], "O261": [1.87, -3.54, -1.21], "In38": [-0.89, 4.02, -0.45], "O193": [-1.69, -2.79, 2.79], "Ga29": [-0.77, -4.0, -1.95], "Zn41": [-4.19, 2.87, -0.58], "O110": [0.04, 5.36, -2.0], "Al149": [4.02, 0.24, 4.42], "Ga24": [-2.48, 4.96, -3.27], "Zn60": [5.52, -3.2, -1.52], "O81": [-5.02, -5.15, -0.42], "O82": [4.86, 0.46, 6.87], "Al176": [5.23, 0.53, 8.95]}}, "run_times": ["r²SCAN relaxation in our DFT code (270 atoms): 85 s on 16 vCPUs (AMD EPYC).", "r²SCAN single point with a search for lower states in our DFT code, 5 runs (269 to 271 atoms): 127 to 211 s each on 16 vCPUs (AMD EPYC).", "sketches of the reaction's routes from a model of springs: 4 s on 2 vCPUs (AMD EPYC).", "searches for saddles and their ends with a learned potential, and not DFT (271 atoms): 44 s on one shared H100.", "r²SCAN single point in our DFT code, 2 runs (271 atoms): 50 to 56 s each on 16 vCPUs (AMD EPYC).", "r²SCAN relaxation of a reaction's end in our DFT code, 5 runs (269 to 271 atoms): 148 to 191 s each on 16 vCPUs (AMD EPYC).", "r²SCAN elastic band in our DFT code (271 atoms): 1,326 s on 16 vCPUs (AMD EPYC).", "HSE06 relaxation in our DFT code (270 atoms): 25 s on one H200.", "HSE06 single point with a search for lower states in our DFT code (270 atoms): 588 s on 32 vCPUs (AMD EPYC).", "HSE06 relaxation of a reaction's end in our DFT code (271 atoms): 17 s on one H100.", "HSE06 relaxation of a reaction's end in our DFT code, 2 runs (269 to 271 atoms): 19 to 20 s each on one H200.", "HSE06 elastic band in our DFT code (271 atoms): 123 s on one H200.", "HSE06 single point with a search for lower states in our DFT code (271 atoms): 36 s on one H200.", "HSE06 single point with a search for lower states in our DFT code, 3 runs (269 to 271 atoms): 38 to 43 s each on one H100.", "HISS single point with a search for lower states in our DFT code, 3 runs (271 atoms): 52 to 68 s each on one H200.", "HISS single point with a search for lower states in our DFT code (270 atoms): 559 s on 32 vCPUs (AMD EPYC).", "HISS single point with a search for lower states in our DFT code (269 atoms): 64 s on one H100.", "RPBE single point with a search for lower states in our DFT code, 5 runs (269 to 271 atoms): 113 to 131 s each on 16 vCPUs (AMD EPYC, Intel Xeon).", "r²SCAN+rVV10 single point with a search for lower states in our DFT code, 5 runs (269 to 271 atoms): 158 to 197 s each on 16 vCPUs (AMD EPYC, Intel Xeon).", "r²SCAN displacements of hydrogen in our DFT code, 3 runs (271 atoms): 392 to 463 s each on 16 vCPUs (AMD EPYC, Intel Xeon)."]}